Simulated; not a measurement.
{"film": "amorphous In–Ga oxide (In:Ga = 2:1)", "defect": "an oxygen vacancy", "method": "Plane-wave PAW DFT in VASP 6.6.1, with the potentials In_d, Ga_d_GW, Zn, O and H, at 450 eV, in a periodic amorphous cell of about 72 metal atoms, made self-consistent at the one k-point (¼, ¼, ¼). Each run begins with a rough one in PBEsol, which in a charged cell gives a BRMIX warning, as it starts from neutral atoms. Every run is a single point at a structure that r²SCAN relaxed in our DFT code, in a cell that a learned potential had quenched. A defect's structure is a minimum from a search about one site. It needn't be the lowest there, nor its charge the stable one. The cell has one defect for about 100 O, and a uniform background cancels any charge. Its O are matched to the perfect film's by the least movement, which also names any vacant site, and a distance from the defect is from the nearest of that site and its H. The O K edge is the absorption of X-rays by one O's 1s electron, in the dipole approximation, as the mean of three polarisations. The cell is made self-consistent, without spin, with a whole 1s electron or half of one taken from that O and from the cell, in the meta-GGA r²SCAN or LAK. With that density held, the empty levels are found at four special k-points. A line's energy is its level, plus the cost in total energy of the whole hole in the same functional, plus one constant for each method, which puts crystalline ZnO's highest peak at 537.6 eV, the median of seven published spectra, which span 1.1 eV. Lines are Gaussians, 1 eV wide at half height, and there are no vibrations or excitations of a second electron. Everything is for 528 to 548 eV. The edge is where the cross-section first reaches 0.25 Mb, the mean energy is weighted by it, and a peak is a maximum that stands out by 3% of the highest. An initial-state shift is the depth of r²SCAN's 1s level with no hole, less the mean in the perfect cell. For that, the levels of the half of the atoms that lie furthest from the defect are aligned with the perfect cell's. The O is the hydroxyl's, or at a vacancy the one within 4 Å whose level the vacancy changes most, up or down. It's compared with the O at the same site of the perfect film. A film's spectrum would be the mean over all its O. The initial-state shifts aren't corrected for the charged defect's periodic images or background. In, Ga and Zn count as bonded to O within 2.65, 2.35 and 2.5 Å, and to H within 2.45, 2.2 and 2.25, and H to O within 1.3.", "film's_making": "The film is modelled by 8 cubic, periodic and stoichiometric cells of 180 atoms, with no surface and no hydrogen of their own. A learned potential cooled each from a melt, at 10 K/ps from 1,900 to 700 K, at no pressure. r²SCAN relaxed the cells to zero pressure, though a cube keeps a shear stress of about 1 GPa, and aged them: it put a vacancy (neutral, and +2) or a proton at each O, or a hydride beside each metal atom, relaxed, undid that and relaxed again, and kept any form that was over 0.04 eV lower with no O–O or metal–metal bond. A wider search can still find lower ones. A sputtered or ALD film isn't made so, and its structure may differ.", "known_errors": "At three sites in r²SCAN with a whole hole, a 3×3×3 mesh in place of the four k-points changed the cross-section by 1% on average, and moved the edge and peaks by at most 0.1 eV, though a faint peak can come or go. No larger cell was tried, and no second code has repeated a spectrum.", "lab_check": "Six measured peaks of crystalline β-Ga₂O₃, In₂O₃ and Mg(OH)₂ were compared with our nearest ones. On the scale that we had fixed beforehand, from the highest peaks of ZnO and MgO, r²SCAN's with a whole hole were 1.0 eV off on average, or 30% of the peaks' spacing, which misses our bar of 15%. That matched different peaks of MgO, so after seeing the spectra we set the scale here on ZnO alone. On it the miss is 0.5 eV (15%) with a whole hole in either functional, which is no fresh test. Half a hole does as well on the oxides, but gives no separate first peak in the hydroxide. The heights weren't checked, and we found no measured spectrum of a film like these or of a defect.", "series": "O K edges: oxygen vacancies in amorphous In–Ga oxide (In:Ga = 2:1)", "cell": {"name": "cell 4, site 85", "atoms_with_no_defect": "In48 Ga24 O108", "side_Å": 13.19, "film's_density_g/cm³": 6.44}, "charge": "+2", "metals_about_the_vacant_site_in_the_perfect_film": "In2Ga2", "atoms_within_4_Å_of_the_defect_or_described_below,_by_their_numbers_in_this_cell,_xyz_in_Å": "the vacant site: 0.00 0.00 0.00; In 19: -1.53 1.37 0.24; Ga 50: -1.10 -1.64 -0.86; O 89: -1.73 0.03 -1.35; In 47: 1.42 -1.14 1.28; O 178: 2.34 -0.01 -0.24; Ga 60: 1.56 1.41 -1.31; O 111: 0.43 -2.53 -0.14; O 123: 0.05 2.46 -0.95; O 116: -0.34 -1.59 2.21; O 152: 1.17 0.27 -2.74; O 98: -2.81 0.18 1.37; O 104: 1.76 0.71 2.51; O 87: -0.61 2.79 1.53; O 161: -2.42 -2.34 0.23; O 162: 2.49 2.59 0.11; O 150: -0.97 -2.62 -2.38; Ga 62: 0.96 3.55 0.67; Ga 70: -0.19 0.74 -3.87; In 44: 0.30 2.09 3.37; In 8: 3.59 1.25 1.21", "O": "atom 89", "is": "the most changed O within 4 Å", "neighbours_(and_how_many_O_each_metal_has)": "Ga at 1.85 Å (4 O), In at 2.08 Å (5 O), In at 2.31 Å (5 O)", "from_the_defect_Å": 2.19, "in_the_perfect_film": "Ga at 1.98 Å (5 O), In at 2.08 Å (5 O), In at 2.16 Å (6 O)", "moved_from_there_Å": 0.42, "initial-state_shift_in_r²SCAN_eV": 0.59, "of_which_the_change_from_the_perfect_film_eV": 1.06, "absorption_in_the_perfect_film": {"cross-section_in_Mb_at_every_0.5_eV_from_528_eV": {"r²SCAN, whole hole": "0.00 0.00 0.00 0.00 0.02 0.05 0.10 0.20 0.35 0.57 0.83 0.95 1.01 0.94 0.66 0.44 0.45 0.63 0.74 0.77 0.76 0.80 0.89 0.88 0.75 0.58 0.45 0.39 0.35 0.32 0.27 0.23 0.24 0.26 0.29 0.32 0.35 0.38 0.38 0.38 0.40", "r²SCAN, half a hole": "0.00 0.00 0.00 0.01 0.04 0.08 0.13 0.22 0.35 0.59 0.81 0.91 1.02 0.99 0.71 0.52 0.60 0.72 0.78 0.83 0.85 0.96 1.09 1.12 1.04 0.85 0.66 0.54 0.48 0.40 0.32 0.30 0.29 0.31 0.33 0.36 0.41 0.42 0.42 0.45 0.43", "LAK, whole hole": "0.00 0.00 0.00 0.00 0.02 0.05 0.10 0.19 0.35 0.56 0.82 0.92 0.97 0.93 0.67 0.43 0.43 0.61 0.71 0.72 0.72 0.75 0.84 0.84 0.73 0.57 0.45 0.39 0.36 0.33 0.28 0.24 0.25 0.27 0.30 0.33 0.35 0.37 0.36 0.37 0.39"}, "peaks_in_eV_(and_Mb)": {"r²SCAN, whole hole": "534.1 (1.01), 539.2 (0.90)", "r²SCAN, half a hole": "534.2 (1.04), 539.3 (1.12)", "LAK, whole hole": "534.2 (0.99), 539.2 (0.86)"}, "edge_eV": {"r²SCAN, whole hole": 531.69, "r²SCAN, half a hole": 531.64, "LAK, whole hole": 531.7}, "mean_energy_eV": {"r²SCAN, whole hole": 538.39, "r²SCAN, half a hole": 538.61, "LAK, whole hole": 538.41}}, "absorption_with_the_defect": {"cross-section_in_Mb_at_every_0.5_eV_from_528_eV": {"r²SCAN, whole hole": "0.00 0.00 0.00 0.00 0.03 0.16 0.26 0.33 0.57 0.76 0.79 0.87 0.90 0.78 0.71 0.60 0.45 0.43 0.57 0.76 0.80 0.72 0.64 0.60 0.57 0.52 0.44 0.42 0.41 0.36 0.31 0.33 0.36 0.36 0.34 0.34 0.33 0.33 0.35 0.38 0.42", "r²SCAN, half a hole": "0.00 0.00 0.00 0.01 0.06 0.17 0.28 0.43 0.60 0.69 0.74 0.84 1.02 1.11 0.92 0.64 0.49 0.52 0.70 0.86 0.90 0.87 0.83 0.79 0.73 0.61 0.55 0.54 0.50 0.42 0.42 0.45 0.44 0.42 0.41 0.38 0.36 0.37 0.39 0.43 0.47", "LAK, whole hole": "0.00 0.00 0.00 0.00 0.06 0.20 0.26 0.33 0.57 0.72 0.76 0.86 0.86 0.75 0.69 0.60 0.45 0.42 0.55 0.74 0.76 0.68 0.62 0.58 0.55 0.50 0.44 0.41 0.40 0.36 0.31 0.32 0.36 0.36 0.35 0.35 0.34 0.33 0.35 0.37 0.41"}, "peaks_in_eV_(and_Mb)": {"r²SCAN, whole hole": "533.8 (0.91), 537.8 (0.81), 544.2 (0.36)", "r²SCAN, half a hole": "534.4 (1.12), 537.9 (0.90), 543.6 (0.45)", "LAK, whole hole": "533.7 (0.88), 537.8 (0.78), 544.2 (0.37)"}, "edge_eV": {"r²SCAN, whole hole": 530.91, "r²SCAN, half a hole": 530.87, "LAK, whole hole": 530.79}, "mean_energy_eV": {"r²SCAN, whole hole": 538.24, "r²SCAN, half a hole": 538.37, "LAK, whole hole": 538.25}}, "change_from_the_perfect_film_eV": {"edge": {"r²SCAN, whole hole": -0.78, "r²SCAN, half a hole": -0.78, "LAK, whole hole": -0.91}, "mean energy": {"r²SCAN, whole hole": -0.15, "r²SCAN, half a hole": -0.23, "LAK, whole hole": -0.16}}, "run_times": ["r²SCAN ground state, with core levels and field gradients, in VASP, 2 runs (179 to 180 atoms): 740 to 1,107 s each on 16 vCPUs (AMD EPYC).", "r²SCAN single point with a core hole, and its absorption at that density, in VASP, 2 runs (179 to 180 atoms): 2,088 to 2,748 s each on 16 vCPUs (AMD EPYC, Intel Xeon).", "r²SCAN single point with half a core hole, and its absorption at that density, in VASP, 2 runs (179 to 180 atoms): 2,478 to 4,231 s each on 16 vCPUs (AMD EPYC).", "LAK single point with a core hole, and its absorption at that density, in VASP, 2 runs (179 to 180 atoms): 2,045 to 2,756 s each on 16 vCPUs (AMD EPYC, Intel Xeon).", "LAK ground state, with core levels and field gradients, in VASP, 2 runs (179 to 180 atoms): 526 to 707 s each on 16 vCPUs (AMD EPYC, Intel Xeon)."]}